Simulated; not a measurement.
{"formula": "CeAgGe", "space_group": "P6_3mc", "property": "electric field gradients and quadrupole couplings", "method": {"name": "r²SCAN", "program": "dft", "known_error": "In our tests on 74 crystals, none a known magnet or with a U, 83 quadrupole couplings lay typically 10% from the measured ones, but small ones can be far off, and in four salts with nearly degenerate d orbitals Fe's Mössbauer splittings were mostly 1.6 to 3 times too large."}, "notes": ["The gradients are for atoms at rest. Vzz is the tensor's principal value of largest size. A coupling is the size of eQVzz/h, for the isotope's tabulated quadrupole moment Q (Stone, IAEA, INDC(NDS)-0833, 2021).", "Spin–orbit coupling is left out, which can move the gradients at and beside Ce. In our tests it moved some heavy elements' by next to nothing, and Bi's in Bi₂Se₃ by over half.", "The gradients are those of the magnetic state, whose order, uneven filling of the orbitals or slight distortion can give a site a gradient or an asymmetry that the structure's symmetry forbids. Where it makes a site's atoms differ, the largest is given. An NQR line leaves out the hyperfine field of that order, which would split it.", "The remaining notes are on the crystal's structure and ground state.", "r²SCAN leaves the 4f electron of trivalent Ce at the Fermi level, which can make an insulator a metal. A partly filled 4f shell has several states in r²SCAN, and a calculation can end in one that is up to 0.1 eV per atom above the lowest.", "In our tests on intermetallic compounds and pnictides of trivalent Ce, HSE06 closed so narrow a gap in about half, and widened it in most others. So the gap in r²SCAN can be too wide as well as too narrow, and the crystal may be a metal.", "r²SCAN can choose the wrong magnetic order, or give one to a crystal that really has none."], "values": {"sites": {"Ce": {"Vzz_1e21_V_per_m2": null}, "Ag": {"Vzz_1e21_V_per_m2": 12.3, "asymmetry": 0.01}, "Ge": {"Vzz_1e21_V_per_m2": 0.71, "asymmetry": 0.06, "Vzz_axis": "along c", "isotope": "73Ge", "quadrupole_coupling_size_MHz": 3.39, "highest_NQR_line_MHz": 0.564}}}, "structure": {"cell": {"a": 4.55, "c": 7.745}, "sites": [["Ce", "2a", 0, 0, 0], ["Ag", "2b", "1/3", "2/3", 0.2291], ["Ge", "2b", "1/3", "2/3", 0.7869]], "relaxed_in": "r²SCAN", "starting_structure": "a measured one from the Crystallography Open Database"}, "ground_state": {"method": "r²SCAN", "program": "dft", "energy_above_hull_meV_per_atom": 0, "magnetic_order": "antiferromagnetic"}, "notes_on_the_results": {"notes": ["In 10²¹ V/m², Vzz comes out as −2.49 (asymmetry 0.05) at Ce. That isn't given as a value, since the f shell may be partly filled, and this calculation can't be relied on for which of its orbitals are filled.", "Among the atoms of Ge, Vzz lies along 2 different directions.", "By Löwdin's projections, Ge's p orbital along the axis of Vzz holds 1.12 electrons, and the two across it 1.12 each on average. These counts move charge from anions to cations, so they compare only between sites with like neighbours, and to about 0.03 electron. In our tests an imbalance of under 0.2 electron followed the gradient poorly."]}, "run_times": {"this_property": ["r²SCAN single point with electric field gradients (12 atoms, 504 k-points, spin-polarised): 1.9 min on 16 vCPUs (AMD EPYC).", "r²SCAN single point (12 atoms, 504 k-points, spin-polarised): 2.2 min on 16 vCPUs (AMD EPYC).", "Together these used 66 vCPU-minutes."]}}